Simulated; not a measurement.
{"formula": "K2MnCrCl6", "space_group": "I4/m", "property": "magnetic ground state among collinear orders", "method": {"name": "r²SCAN+U+rVV10 (U = 1.7 eV on Mn and 1 eV on Cr)", "program": "dft", "known_error": "On oxides and halides with a U in our tests, it told rightly whether a magnet has a net moment or is an antiferromagnet in 158 of 184, missed measured ordered moments by 0.3 μB on average, and gave an order to 10 of 11 that really have none. Its competing phases and elements may have used any of our builds. Put on one zero, their energies agreed within 0.13 meV per atom in nine of ten, but about one magnetic run in fifty ended in another state."}, "notes": ["The moments are spins alone, and a site's is that within a sphere whose radius is about 0.4 of its atom's shortest bond.", "In our tests on five chlorides and bromides, the gap in r²SCAN with a U was up to 1.5 eV too narrow."], "caution": "Some of these results are doubtful; see the notes after them.", "values": {"magnetic_order": "antiferromagnetic", "kind_of_order_is_decided_in_this_method": true, "net_moment_μB_per_formula_unit": 0.0, "site_moments_μB": {"Mn": [4.44, -4.44], "Cr": [3.47, -3.47]}, "list_of_orders": [{"order": "the ground state's order (spins opposed in none of the Cr–Mn pairs at 4.79 Å and all at 5.28 Å)", "energy_meV_per_magnetic_atom": -10.7}, {"order": "spins opposed in half of the Cr–Mn pairs at 4.79 Å and all at 5.28 Å", "energy_meV_per_magnetic_atom": -2.7}, {"order": "parallel spins", "energy_meV_per_magnetic_atom": 0}, {"order": "spins opposed in half of the Cr–Mn pairs at 4.79 Å and half at 5.28 Å", "energy_meV_per_magnetic_atom": 2.3}, {"order": "Cr opposed to Mn (spins opposed in all of the Cr–Mn pairs at 4.79 Å and all at 5.28 Å)", "energy_meV_per_magnetic_atom": 4.4}]}, "structure": {"cell": {"a": 6.779, "c": 10.567}, "sites": [["K", "4d", 0, 0.5, 0.25], ["Mn", "2a", 0, 0, 0], ["Cr", "2b", 0, 0, 0.5], ["Cl", "4e", 0, 0, 0.2355], ["Cl", "8h", 0.1956, 0.3198, 0]], "relaxed_in": "r²SCAN+U+rVV10 (U = 1.7 eV on Mn and 1 eV on Cr)", "starting_structure": "a calculated one from the Alexandria database"}, "ground_state": {"method": "r²SCAN+U+rVV10", "program": "dft", "energy_above_hull_meV_per_atom": 19}, "notes_on_the_results": {"notes": ["By their coarse meshes of k-points, the list's energies can be several meV off.", "Spins are parallel out to 4.79 Å, and opposed in all of the Cr–Mn pairs at 5.28 Å and in none of the Cr–Cr pairs at 6.78 Å. The spins form alternating (001) layers, 5.3 Å apart. The pairs that Cl bridges at over 140° are Cr–Cl–Mn at 4.79 Å (152°), all parallel; and Cr–Cl–Mn at 5.28 Å (180°), all opposed.", "This is the lowest state found from seven collinear starts. The list's distances and energies, per Mn or Cr atom, are from rougher runs with fewer k-points, on the structure relaxed from parallel spins. With the full k-points, and relaxed only where that promised a gain, this state lies 10.8 meV per Mn or Cr atom below parallel spins. Relaxing this order promised next to no gain, so its structure is the one to which the parallel start relaxed. The list leaves out further states, from +8.5 up.", "The electrons with a U may settle in several states, and this is the lowest that a search found in this cell."]}}